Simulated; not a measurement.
{"formula": "NbNiP2", "space_group": "P6_3/mmc", "property": "optical response and colour of a metal", "method": {"name": "r²SCAN", "program": "dft", "known_error": "In our tests on 21 metals, its reflectance near 633 nm missed the measured one by 4 percentage points in the median, but by 19 to 28 in copper, TiN and AuAl₂, and in an earlier test by 38 in VN."}, "notes": ["The spectrum is that of independent particles, without local fields or spin–orbit coupling. The free electrons' damping isn't calculated, but taken as 0.1 eV. The transitions between bands are smeared by 0.1 eV, and their lifetimes, which would smooth peaks and dips, are left out.", "A reflectance is a flat surface's at normal incidence, and the colour is that of its mirror reflection in daylight. They and ε are means over polarisations. The film is free-standing and has that mean ε, and the sunlight is AM1.5G. The sphere is far smaller than the wavelength, and a value for a range is a mean over photon energy. The dip is the lowest clear local minimum from 390 to 750 nm, and its place is only rough.", "The lowest plasmon is taken as the first energy at which ε₁ rises through zero with an ε₂ under 2, or under 5 if that zero is sharp. The strongest peak of energy loss can lie far higher. Over 8 eV ε₁ often grazes zero, so the plasmon can be many eV wide, and another zero could have counted. Its energy hasn't been tested against measurement."], "structure": {"cell": {"a": 3.376, "c": 11.372}, "sites": [["Nb", "2b", 0, 0, 0.25], ["Ni", "2a", 0, 0, 0], ["P", "4f", "1/3", "2/3", 0.1071]], "relaxed_in": "r²SCAN", "starting_structure": "a guess, made by putting other elements into another crystal's structure, and relaxing or resizing it with learned potentials"}, "values": {"unscreened_plasma_energy_of_free_electrons_eV": 4.51, "least_unscreened_plasma_energy_over_polarisations_eV": 3.57, "polarisation_of_plasmon_and_onset": "along c", "lowest_plasmon_eV": 21.16, "interband_onset_eV": null, "reflectance_percent": {"450 nm": 37, "550 nm": 50, "633 nm": 47, "650 nm": 47}, "permittivity_at_633_nm": {"ε1": 6.9, "ε2": 18}, "dip_in_reflectance": {"wavelength_nm": 440, "reflectance_percent": 37}, "interband_ε2": {"0.5 eV": 18, "0.75 eV": 24, "1 eV": 18, "1.25 eV": 18, "1.5 eV": 19, "2 eV": 18, "3 eV": 11, "5 eV": 13}, "colour_CIELAB": {"L*": 75, "a*": -5, "b*": 10, "C*": 11}, "sunlight_absorbed_by_an_opaque_piece_percent": 49, "daylight_through_a_10_nm_film_percent": 26, "width_of_hyperbolic_range_eV": 0.0, "absorption_of_a_small_sphere_in_water_um2_per_um3": {"400 to 700 nm": 13, "700 to 1350 nm": 6.4}, "mean_interband_ε2_from_800_to_2500_nm": 20}, "ground_state": {"method": "r²SCAN", "program": "dft", "energy_above_hull_meV_per_atom": 0, "magnetic_order": "none"}, "notes_on_the_results": {"notes": ["The free electrons' plasma energy is 4.51 eV (3.6 across c and 6.0 along c). The plasmon is given for light polarised along c, where the crystal conducts best. That polarisation's ε₁ first rises through zero at 1.13 eV, but with an ε₂ of 6.8 that is too damped to count as a plasmon. The lowest zero that is sharp, or has little loss, is the plasmon at 21.16 eV.", "Up to 8 eV, the mean ε₂ of the transitions between bands has local peaks of 24 at 0.8 eV and 15 at 4.4 eV. For light polarised along c, the ε₂ of the transitions between bands is already over 1 at 0.3 eV, the lowest energy that is looked at, so no onset is given. A clear window, in which it stays under 1 just above the plasmon, is looked for only where the plasmon lies under 5 eV.", "At 633 nm, depending on the polarisation, it reflects 49% across c and 44% along c, a contrast of 6 points by the unrounded values.", "Between 0.5 and 5 eV, a small sphere of it in water absorbs with its most prominent peak at 2.64 eV, where its cross-section for each volume is 19 μm² per μm³ and ε is 2.2 + 8.6i for the polarisation that absorbs most. By 5 eV that cross-section has risen further, to 37. The sphere's plasmon needs ε₁ near −3.5 and a small ε₂.", "From 0.56 eV to 1.12 eV, ε₁ is negative for one polarisation and positive for another, and that is the widest of several such stretches. But to count as hyperbolic it has to be larger in size than ε₂ in both, and no such range is 0.05 eV wide. Within that stretch it comes nearest at 0.69 eV, where ε is 7.6 + 38i across c and −51 + 13i along c."]}, "run_times": {"this_property": ["r²SCAN single point with independent-particle optics (8 atoms, 676 k-points, 98 bands, k·p interpolation between the k-points): 68 s on 4 vCPUs (AMD EPYC)."]}}